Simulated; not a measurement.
{"formula": "Sr3Mg4Ga4", "space_group": "Immm", "property": "electric field gradients and quadrupole couplings", "method": {"name": "r²SCAN", "program": "dft", "known_error": "In our tests on 74 crystals, 83 quadrupole couplings of various elements lay typically 10% from the measured ones, and within 25% four times in five, though small ones can be far off."}, "notes": ["The gradients are for atoms at rest. Vzz is the tensor's principal value of largest size. A coupling is the size of eQVzz/h, for the isotope's tabulated quadrupole moment Q (Stone, IAEA, INDC(NDS)-0833, 2021). A site's number counts its element's sites in the structure's order."], "caution": "Some of these results are doubtful; see the notes after them.", "structure": {"cell": {"a": 4.268, "b": 4.711, "c": 29.008}, "sites": [["Sr", "2a", 0, 0, 0], ["Sr", "4j", 0.5, 0, 0.3525], ["Mg", "4i", 0, 0, 0.2524], ["Mg", "4j", 0.5, 0, 0.095], ["Ga", "4i", 0, 0, 0.455], ["Ga", "4j", 0.5, 0, 0.1896]], "relaxed_in": "r²SCAN", "starting_structure": "a calculated one from the Alexandria database"}, "values": {"sites": {"Sr1": {"Vzz_1e21_V_per_m2": 1.66, "asymmetry": 0.6, "isotope": "87Sr", "quadrupole_coupling_size_MHz": 12.2, "highest_NQR_line_MHz": 1.98}, "Sr2": {"Vzz_1e21_V_per_m2": 1.78, "asymmetry": 0.27, "isotope": "87Sr", "quadrupole_coupling_size_MHz": 13.1, "highest_NQR_line_MHz": 2.17}, "Mg1": {"Vzz_1e21_V_per_m2": 0.71, "asymmetry": 0.49, "isotope": "25Mg", "quadrupole_coupling_size_MHz": 3.41, "highest_NQR_line_MHz": 0.98}, "Mg2": {"Vzz_1e21_V_per_m2": 2.53, "asymmetry": 0.32, "isotope": "25Mg", "quadrupole_coupling_size_MHz": 12.2, "highest_NQR_line_MHz": 3.58}, "Ga1": {"Vzz_1e21_V_per_m2": 9.84, "asymmetry": 0.03, "Vzz_axis": "along a", "isotope": "69Ga", "quadrupole_coupling_size_MHz": 40.7, "highest_NQR_line_MHz": 20.3}, "Ga2": {"Vzz_1e21_V_per_m2": 5.02, "asymmetry": 0.36, "Vzz_axis": "along a", "isotope": "69Ga", "quadrupole_coupling_size_MHz": 20.8, "highest_NQR_line_MHz": 10.6}}}, "ground_state": {"method": "r²SCAN", "program": "dft", "energy_above_hull_meV_per_atom": 59, "magnetic_order": "none"}, "notes_on_the_results": {"notes": ["By Löwdin's projections, Ga1's p orbital along the axis of Vzz holds 0.75 electrons, and the two across it 0.95 each on average; Ga2's p orbital along the axis of Vzz holds 0.96 electrons, and the two across it 1.14 each on average. These counts move charge from anions to cations, so they compare only between sites with like neighbours, and to about 0.03 electron. In our tests such counts followed large changes of a gradient, but not always those of about 10%.", "At Sr1, Sr2, Mg1 and Mg2, a coarser mesh of k-points may change the gradient by up to a quarter, or by 0.04 × 10²¹ V/m² where it is small.", "The remaining notes are on the crystal's structure and ground state.", "Another structure of this formula, one from Alexandria in space group Immm too but with its atoms arranged differently, lies 21 meV per atom below the crystal."]}, "run_times": {"this_property": ["r²SCAN single point with electric field gradients (11 atoms, 675 k-points): 13 s on 16 vCPUs (AMD EPYC).", "r²SCAN single point with electric field gradients (11 atoms, 324 k-points): 24 s on 4 vCPUs (AMD EPYC).", "r²SCAN single point (11 atoms, 320 k-points): 31 s on 4 vCPUs (AMD EPYC).", "Together these used 7.1 vCPU-minutes."]}}